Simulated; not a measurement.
{"formula": "Tl2EuP4O12", "space_group": "I-4", "property": "Mössbauer parameters", "of": {"nucleus": "151Eu"}, "method": {"name": "r²SCAN", "program": "dft", "known_error": "In our tests its isomer shifts missed 26 measured ones by 1.3 mm/s on average, of a range of 14."}, "notes": ["The parameters are for atoms at rest. Velocities are for the γ ray of 21.54 keV. The coupling is eQVzz, for the ground level's tabulated quadrupole moment Q of +903 mb (Stone, IAEA, INDC(NDS)-0833, 2021).", "The isomer shift is against EuF₃, from the density at the nucleus by a straight line that is fitted to the measured shifts of 26 sites. It spreads the shifts of Eu(II) about half as widely again as they are measured. For Eu(III) it has held only in oxides and a fluoride. Beside Cl and Br, r²SCAN left that ion partly divalent, and its shift 4 mm/s too low. We haven't compared this nucleus's calculated couplings with measured ones.", "Spin–orbit coupling is left out, which can move the gradients at and beside Tl and Eu. In our tests it moved some heavy elements' by next to nothing, and Bi's in Bi₂Se₃ by over half.", "The gradients are those of the magnetic state, whose order, uneven filling of the orbitals or slight distortion can give a site a gradient or an asymmetry that the structure's symmetry forbids.", "The line was fitted to shifts from −13.6 to +0.8 mm/s, so one outside that range may be further off.", "The remaining notes are on the crystal's structure and ground state.", "r²SCAN can make the volume of a compound of divalent Eu 5% too small.", "r²SCAN puts europium's filled 4f states too high, so the real gap may be much wider than r²SCAN's.", "The ground state's two gaps alone don't show whether spin–orbit coupling has inverted the bands.", "With spin–orbit coupling a gap in r²SCAN is usually too narrow, unless the bands are inverted, so it needn't be nearer the real one than the gap without.", "r²SCAN can choose the wrong magnetic order, or give one to a crystal that really has none."], "caution": "The crystal's structure or ground state is in some doubt; see the notes after the results.", "values": {"sites": {"Eu": {"isomer_shift_mm_per_s": -14.4, "quadrupole_coupling_mm_per_s": -5.93, "Vzz_1e21_V_per_m2": -4.72, "asymmetry": 0, "Vzz_axis": "along c"}}}, "structure": {"cell": {"a": 7.589, "c": 10.208}, "sites": [["Tl", "4e", 0, 0, 0.1676], ["Eu", "2c", 0, 0.5, 0.25], ["P", "8g", 0.1552, 0.2151, 0.531], ["O", "8g", 0.0512, 0.8101, 0.5667], ["O", "8g", 0.1214, 0.6805, 0.0464], ["O", "8g", 0.1877, 0.7493, 0.3428]], "relaxed_in": "r²SCAN", "starting_structure": "a guess, made by putting other elements into another crystal's structure, and relaxing or resizing it with learned potentials"}, "ground_state": {"method": "r²SCAN", "program": "dft", "energy_above_hull_meV_per_atom": 3, "magnetic_order": "ferromagnetic", "kind_of_order_is_decided_in_this_method": false}, "notes_on_the_results": {"notes": ["No hyperfine field is given, since in our tests at Eu and Gd its contact part was 3 to 8 times the whole measured field.", "The remaining notes are on the crystal's structure and ground state.", "The magnetic order is undecided, since the lowest states are too close to rank with confidence. The spins lie 7.4 Å or more apart and hardly couple, so they would be paramagnetic at all but the lowest temperatures."]}, "run_times": {"this_property": ["r²SCAN single point with electric field gradients (19 atoms, 128 k-points, spin-polarised): 31 s on 16 vCPUs (AMD EPYC)."]}}